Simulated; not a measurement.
{"formula": "Tl3Bi2ScS6", "space_group": "C2/m", "property": "effective masses", "method": {"name": "r²SCAN+rVV10 without spin–orbit coupling or phonons, as the bare bands' conductivity masses, averaged over each edge's carriers at 300 K", "program": "The DFT code and BoltzTraP2 26.3.1", "known_error": "Without spin–orbit coupling, masses in compounds of Tl, Pb, Bi, Po or At can be far off, and in our tests on two lead chalcogenides were about four times the measured ones or more."}, "notes": ["A carrier's mass is the harmonic mean over directions.", "The distance to the next band is the least at one k-point, among the states within 0.1 eV of the edge.", "Spin–orbit coupling on its heavy atoms can change the masses markedly.", "Coordinates of k are in the reciprocal axes of the conventional cell.", "The remaining notes are on the crystal's structure and ground state.", "Without spin–orbit coupling, the gap in r²SCAN+rVV10 of a compound of Pb, Bi or Po can be far wider than the real one, as it is in PbTe and Bi₂Te₃.", "With spin–orbit coupling a gap in r²SCAN+rVV10 is usually too narrow, so it needn't be nearer the real one than the gap without."], "values": {"electron_mass_mₑ": 0.3, "electron_masses_by_direction_mₑ": {"at 9° from [101]": 0.27, "along b": 0.29, "at 16° from [10−1]": 0.34}, "electron_density_of_states_mass_mₑ": 0.5, "effective_density_of_conduction_states_at_300_K_per_cm3": 8.9e+18, "conduction_bottom_at": "zone-boundary point k = (0.5, 0.5, −0.5)", "distance_to_the_next_conduction_band_eV": 1.02, "hole_mass_mₑ": 0.66, "hole_masses_by_direction_mₑ": {"normal to the ab plane": 0.41, "along a": 0.91, "along b": 0.95}, "hole_density_of_states_mass_mₑ": 0.72, "effective_density_of_valence_states_at_300_K_per_cm3": 1.5e+19, "valence_top_at": "zone-boundary point k = (0, 0, 0.5)", "distance_to_the_next_valence_band_eV": 0.67}, "structure": {"cell": {"a": 6.933, "b": 11.977, "c": 7.717, "beta": 107.32}, "sites": [["Tl", "2a", 0, 0, 0], ["Tl", "4g", 0, 0.3299, 0], ["Bi", "4h", 0, 0.1666, 0.5], ["Sc", "2d", 0, 0.5, 0.5], ["S", "4i", 0.2568, 0, 0.7062], ["S", "8j", 0.2227, 0.3439, 0.7012]], "relaxed_in": "r²SCAN+rVV10", "starting_structure": "a calculated one from the Alexandria database"}, "ground_state": {"method": "r²SCAN+rVV10", "program": "dft", "energy_above_hull_meV_per_atom": 4, "magnetic_order": "none"}, "run_times": {"this_property": ["r²SCAN+rVV10 single point with band energies, 6 runs (12 atoms, 32 k-points): from 7 s (bands at 55 k-points) to 24 s (bands at 285 k-points) on 16 vCPUs, summing to 99 s.", "BoltzTraP2, band interpolation and Boltzmann transport (12 atoms, 2 bands, 701 irreducible k-points): 30 s on 4 vCPUs (AMD EPYC).", "Together these used 28 vCPU-minutes."]}}